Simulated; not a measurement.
{"formula": "Lu2Te4O11", "space_group": "C2/c", "property": "band gap", "method": {"name": "HSE06, without phonons or spin–orbit coupling, but for the values that name the coupling", "program": "dft", "known_error": "In our tests on crystals other than halides to which it gave 4 to 6 eV, HSE06 missed 14 measured band gaps by 0.4 eV on average, nearly always too narrow, and 28 edges of absorption by as much, either way."}, "notes": ["HSE06's band edges were sought on its k-mesh, at points where the ground state's bands lie at or near their edges, and where its own levels pointed to a narrower gap. So a place that symmetry doesn't fix is usually taken from those bands, and is only rough.", "The change that spin–orbit coupling makes to the gap is from HSE06 made self-consistent with it.", "Coordinates of k are in the reciprocal axes of the conventional cell."], "structure": {"cell": {"a": 12.286, "b": 5.072, "c": 16.015, "beta": 105.7}, "sites": [["Lu", "8f", 0.119, 0.2495, 0.0362], ["Te", "8f", 0.1219, 0.219, 0.6974], ["Te", "8f", 0.1275, 0.219, 0.375], ["O", "4e", 0, 0.6515, 0.25], ["O", "8f", 0.0237, 0.0765, 0.5938], ["O", "8f", 0.0698, 0.3953, 0.4563], ["O", "8f", 0.1467, 0.4417, 0.1653], ["O", "8f", 0.2077, 0.0478, 0.9477], ["O", "8f", 0.2462, 0.0619, 0.6256]], "relaxed_in": "r²SCAN", "starting_structure": "a measured one from the Crystallography Open Database"}, "values": {"band_gap_eV": 4.61, "gap_type": "indirect", "valence_top_at": "Γ", "conduction_bottom_at": "zone-boundary point k = (0.5, 0.5, 0)", "least_direct_gap_eV": 4.69, "least_direct_gap_at": "near k = (1, 0.4, 0)", "band_gap_with_spin_orbit_eV": 4.58, "least_direct_gap_with_spin_orbit_eV": 4.65}, "ground_state": {"method": "r²SCAN", "program": "dft", "energy_above_hull_meV_per_atom": 0, "band_gap_eV": 3.77, "band_gap_with_spin_orbit_eV": 3.73, "magnetic_order": "none"}, "run_times": {"this_property": ["HSE06 single point with band energies, 2 runs (34 atoms): 27 s (12 k-points, bands at 2 k-points) and 88 s (15 k-points, bands at 11 k-points) on 16 vCPUs.", "HSE06+SOC single point with band energies (34 atoms, 12 k-points, bands at 2 k-points): 3.8 min on 32 vCPUs (Intel Xeon).", "Together these used 2.6 vCPU-hours."]}}